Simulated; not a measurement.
{"formula": "Sc3Pt", "space_group": "Pnma", "property": "Bader charges", "method": {"name": "r²SCAN, with Bader's analysis of the density", "program": "our DFT code", "known_error": "In our tests on over 100 crystals, our DFT code's and VASP's mean charges of an element differed by 0.01 e in the median, and by about 0.3 e at most, in perchlorates, where our DFT code's match a calculation with all the electrons."}, "notes": ["A Bader charge is not an oxidation state: in a salt it's usually smaller, and in an alloy it also counts how the atoms share the space.", "Our own script averages the atoms' charges, and gives any maximum of the density on a bond between two like atoms of a non-metal or metalloid to those atoms.", "Electrons between the atoms, as in an electride, count as an atom's unless the density has a maximum there.", "The values leave out spin–orbit coupling."], "caution": "Some of these results are doubtful; see the notes after them.", "values": {"mean_charges_e": {"Sc": null, "Pt": -3.3}, "mean_basin_volumes_Å3": {"Sc": 14.7, "Pt": 39.2}, "electrons_outside_the_atoms_per_formula_unit": null}, "structure": {"cell": {"a": 6.515, "b": 8.765, "c": 6.102}, "sites": [["Sc", "4c", 0.024, 0.25, 0.1034], ["Sc", "8d", 0.1875, 0.0537, 0.6924], ["Pt", "4c", 0.4103, 0.25, 0.9724]], "relaxed_in": "r²SCAN", "starting_structure": "a calculated one from the Alexandria database"}, "ground_state": {"method": "r²SCAN", "program": "our DFT code", "energy_above_hull_meV_per_atom": 22, "magnetic_order": "none"}, "notes_on_the_results": {"notes": ["The density has maxima away from the nuclei, whose 0.44 electrons per formula unit belong to no atom.", "Some are so faint that a small change of the density could remove them. Sc has +1.25 e with them and about +1.10 without, so its charge is not settled.", "The basins leave out 4% of the cell, where the density is under 0.001 electrons per bohr³ or belongs to no atom."]}, "run_times": {"this_property": ["Our DFT code, r²SCAN single point with Bader charges (16 atoms, 240 k-points): 18 s on 16 vCPUs (AMD EPYC)."]}}